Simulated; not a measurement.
{"fragment": "SiHF", "formula": "SiHF", "face": "ZrSi₂(021)", "about": "Part of a network of reactions for the thermal atomic layer deposition of ZrSi2 on itself. The slab was cut from the crystal at rev-vdW-DF2's lattice (a = 3.698, b = 14.789, c = 3.674 Å), and is 8.9 Å thick, with its lowest 56% of atoms held and Si outermost. In rev-vdW-DF2 it had the lowest surface energy, by only 2.8%, of 36 endings of 9 low-index faces that aren't polar, each in its smallest cell, at chemical potentials midway between those of the film's equilibria with its two neighbouring solids. In rev-vdW-DF2's tests of this slab with Cl, CO and an adatom, a finer k-mesh than the energies' moved an energy of adsorption by up to 0.02 eV (1.3%), a wider cell (where the site was the same) by 0.03 eV (2.3%), and more held layers by 0.10 eV (7.1%), where the percentages are of those energies' mean size. By rev-vdW-DF2's static energies this ending would take up more Si even at the film's Si-poor limit, so a lone fragment here binds to a face that would probably be partly covered.", "method": "Plane-wave PAW DFT. rev-vdW-DF2 made the structures and vibrations, from starts that learned potentials proposed, and r²SCAN+rVV10, optB88-vdW and RPBE are single points on those structures. optB88-vdW is close kin to rev-vdW-DF2, so their agreement shows little, and RPBE has no dispersion, so it binds large fragments too weakly. A star marks what is adsorbed. Each fragment is alone in its cell on a clean face, where a film that grows is crowded and rough. Energies are electronic, with no zero-point energy unless they say so. The slab is Zr18Si36, with its lowest 30 atoms held, in a cell of 0.92 nm² by 25 Å, with a dipole correction. Its k-mesh is 2×2 shifted for structures and 3×3 for energies, which are extrapolated from a Gaussian smearing of 0.2 eV. Each energy had a search for lower electronic states. rev-vdW-DF2's also tested for a magnet, and the other methods have spin only where it found one. Free molecules and solids were relaxed in rev-vdW-DF2 too, in cells and meshes of their own, and each method has one cutoff for them and the slab. Atoms count as bonded within 1.22 times the sum of their covalent radii plus 0.1 Å, and hollows of different stacking aren't told apart. Wavenumbers are with the slab held still, so by the reduced mass the stretch of a bond to one of its atoms is too low, by up to about half where that atom is much the lighter.", "search": "The learned potential PET-MAD relaxed 40 starts, which were made by docking it at random sites. It then tried 16 changes to the lowest. Another learned potential relaxed 96 more starts. DFT relaxed 5 of the proposed structures.", "known_errors": ["Against 9 binding energies of H, O and small molecules on Ru, Rh and Ir, derived from measurements, the mean absolute error was 0.33 eV (29% of the mean size) in rev-vdW-DF2, 0.49 (43%) in r²SCAN+rVV10, 0.33 (29%) in optB88-vdW and 0.29 (25%) in RPBE. In rev-vdW-DF2, all of them were too strong. RPBE's error is mostly that of NH₃ and two alkanes, which it binds too weakly or not at all. In rev-vdW-DF2, 7 differences between them of over 0.2 eV (0.61 on average) were 25% off, and 100% had the right sign. So rev-vdW-DF2 missed our pass mark (0.2 eV and 25%, with differences under 50% off and 85% right in sign). Trends between faces are barely tested. No measured case had a halogen, a precursor or a large ligand, or was on Mo or a compound.", "A random 75 early fragments were searched again, about three times as hard and from another seed. In rev-vdW-DF2 that found a state over 0.1 eV lower (3% of a mean formation energy) in 6 of them, by at most 0.8 eV. The larger ones among them had had about 50 to 65 starts on PET-MAD, where later ones have 112."], "first_starts_that_became_something_else_on_PET-MAD": {"SiH* + F*": 3, "SiF* + H*": 1}, "formation_energy_eV": {"reaction": "HF(g) + SiH4(g) → SiHF* + 2 H2(g)", "rev-vdW-DF2": -1.88, "r²SCAN+rVV10": -2.04, "optB88-vdW": -1.87, "RPBE": -1.44, "range": "0.60 eV, 33% of their mean size (0.17 eV without RPBE)", "signs": "agree"}, "in_rev-vdW-DF2": {"bonded": "Si to 2 Si and 1 Zr", "bonds_to_the_slab_Å": {"Si2–Si(s)": [2.41, 2.41], "Si2–Zr(s)": [3.31]}, "own_bonds_Å": {"F1–Si2": 1.63, "Si2–H3": 1.5}, "bader_charge_e": -0.05, "bader_charges_e": {"F1": -0.87, "Si2": 1.46, "H3": -0.63}, "work_function_eV": {"clean": 4.95, "with_it": 5.01}, "d_band_centre_of_the_bonded_atoms_when_clean_eV": 1.29, "largest_move_of_a_slab_atom_Å": 0.11, "wavenumbers_cm-1": "54 108 143 256 266 566 757 785 2100", "poses_and_their_eV_above_it_on_the_structures_mesh": [["Si to 2 Si and 2 Zr; H to 1 Zr", -0.02], ["Si to 2 Si and 1 Zr", 0.0], ["Si to 2 Si and 1 Zr", 0.08], ["Si to 3 Si and 2 Zr; H to 2 Zr", 0.13]], "structure_Å": "F1 0.00 0.00 2.21; Si2 -1.05 0.71 1.18; H3 -2.04 1.37 2.09; Zr(s) 0.73 -0.49 -1.34; Si(s) 0.03 2.11 -0.45; Si(s) -1.94 -0.83 -0.45"}, "run_times": ["a search for a fragment's poses with the learned potential PET-MAD (57 atoms): 83 s on 16 vCPUs (AMD EPYC).", "relaxations with a learned potential, and not DFT (57 atoms): 14 s on one shared H100.", "rev-vdW-DF2 relaxation of a slab, 6 runs (54 to 57 atoms): 18 to 204 s each on 16 vCPUs (AMD EPYC, Intel Xeon).", "rev-vdW-DF2 single point on a slab, with a search for lower electronic states, 4 runs (54 to 57 atoms): 11 to 219 s each on 16 vCPUs (AMD EPYC, Intel Xeon).", "r²SCAN+rVV10 single point on a slab, with a search for lower electronic states, 2 runs (54 to 57 atoms): 69 to 105 s each on 16 vCPUs (AMD EPYC, Intel Xeon).", "optB88-vdW single point on a slab, with a search for lower electronic states, 2 runs (54 to 57 atoms): 29 to 50 s each on 16 vCPUs (AMD EPYC, Intel Xeon).", "RPBE single point on a slab, with a search for lower electronic states, 2 runs (54 to 57 atoms): 16 to 46 s each on 16 vCPUs (AMD EPYC, Intel Xeon).", "rev-vdW-DF2 force constants of an adsorbate by finite differences in the DFT code (57 atoms): 132 s on 16 vCPUs (AMD EPYC)."]}